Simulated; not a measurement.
{"fragment": "Ru(CO)", "formula": "RuCO", "covered_by": "CO*, 10 in the cell, or 9.8 a nm²", "face": "Ru(0001)", "about": "Part of a network of reactions for the thermal atomic layer deposition of Ru on itself. The slab was cut from the crystal at rev-vdW-DF2's lattice (a = 2.711, c = 4.276 Å), and is 6.4 Å thick, with its lowest 50% of atoms held. In rev-vdW-DF2's tests of this slab with Cl, CO and an adatom, a finer k-mesh than the energies' moved an energy of adsorption by up to 0.01 eV (0.5%), a wider cell (where the site was the same) by 0.01 eV (0.6%), and more held layers by 0.07 eV (3.3%), where the percentages are of those energies' mean size.", "method": "Plane-wave PAW DFT in our DFT code. rev-vdW-DF2 made the structures and vibrations, from starts that learned potentials proposed, and r²SCAN+rVV10, optB88-vdW and RPBE are single points on those structures. optB88-vdW is close kin to rev-vdW-DF2, so their agreement shows little. RPBE has no dispersion, so it binds large fragments too weakly, to the slab and to each other. A star marks what is adsorbed. Energies are electronic, with no zero-point energy unless they say so. PET-MAD ran with D3 dispersion. The slab is Ru64, with its lowest 32 atoms held, in a cell of 1.02 nm² by 22.5 Å, with a dipole correction. Its k-mesh is 2×2 shifted for structures and 3×3 shifted for energies, which are extrapolated from a Gaussian smearing of 0.2 eV. Each energy had a search for lower electronic states. rev-vdW-DF2's also tested for a magnet, and the other methods have spin only where it found one. In a bond or a structure the slab's atoms are marked (s) and the layer's (l), and z is from the slab's highest atom under the layer alone. Atoms count as bonded within 1.22 times the sum of their covalent radii plus 0.1 Å, and hollows of different stacking aren't told apart. Wavenumbers are with the slab held still, so by the reduced mass the stretch of a bond to one of its atoms is too low, by up to about half where that atom is much the lighter. The layer is held still too, so the stretch of a heavy atom's bond to one of its light atoms can be several times too low. The layer's copies are spectators, and whatever the equation names is added to them. Every structure has that same count, which stay whole on the slab but are arranged anew, and its energy is taken against the layer alone, as its own search arranged it, which needn't be the lowest way. What is added can squeeze the spectators into the rest of a small cell, which can cost more than on a wide face at this coverage. Only a metal atom that is added, bare or in a complex, may bond to spectators, and not if one of its ligands is their like. Any other bond to one counts as another species, and so as another step. Whether such a layer would form, or last at a process's temperature, isn't tested here.", "the_layer_alone_in_rev-vdW-DF2": {"copies_by_their_bonds": {"C to 3 Ru": 7, "C to 1 Ru": 3}}, "known_errors": ["Against 9 binding energies of H, O and small molecules on Ru, Rh and Ir, derived from measurements, the mean absolute error was 0.33 eV (29% of the mean size) in rev-vdW-DF2, 0.49 (43%) in r²SCAN+rVV10, 0.33 (29%) in optB88-vdW and 0.29 (25%) in RPBE. In rev-vdW-DF2, all of them were too strong. RPBE's error is mostly that of NH₃ and two alkanes, which it binds too weakly or not at all. In rev-vdW-DF2, 7 differences between them of over 0.2 eV (0.61 on average) were 25% off, and 100% had the right sign. So rev-vdW-DF2 missed our pass mark (0.2 eV and 25%, with differences under 50% off and 85% right in sign). Trends between faces are barely tested. No measured case had a halogen, a precursor or a large ligand, or was on Mo or a compound.", "In all 26 whole reactions that were checked against tabulated enthalpies (of metal halides, carbonyls and RuO₄), all four methods put the way from the gaseous precursor to the film too far uphill, by a mean 1.6 to 1.9 eV a molecule (47% to 57% of the mean size). Their spread doesn't show this error, and how it's shared among the steps is unknown.", "That check is of clean faces. Among spectators only two values were checked, water's binding among O on Ru and CO's barrier to burning among O on Rh (with 0.44 of a layer, against the measured 0.5), and the mean absolute error was 0.18 eV (20% of the mean size) in rev-vdW-DF2, 0.33 (37%) in r²SCAN+rVV10, 0.18 (21%) in optB88-vdW and 0.27 (30%) in RPBE. These are too few for a pass.", "A lower arrangement may exist. A fragment that is no step's reactant has seldom had such a start.", "Of 161 random states and tops on covered faces, a search twice as long from another seed found one lower by over 0.1 eV for 29 (18%), by 1.12 eV at most, and only a higher one for 25. It found one for 1 of the 2 that had none.", "In 14 random cases with no spin in the narrower cells, VASP's r²SCAN+rVV10 gave the saddles' heights over their two ends within 0.008 eV of this program's on average (1.0% of their mean size), and 0.04 eV at worst."], "search": "The learned potential PET-MAD relaxed 72 starts, and then 32 changes to the lowest. Some were set aside, as it bonded to a spectator (61 starts). Another learned potential relaxed the lowest again. DFT relaxed 5 of the proposed structures.", "reaction": "Ru(solid) + CH4(g) + H2O(g) → Ru(CO)* + 3 H2(g)", "its_energy_eV": {"covered": {"rev-vdW-DF2": 3.27, "r²SCAN+rVV10": 3.39, "optB88-vdW": 3.11, "RPBE": 4.07, "range": "0.96 eV, 28% of their mean size (0.28 eV without RPBE)", "signs": "agree"}, "clean": {"rev-vdW-DF2": 2.26, "r²SCAN+rVV10": 2.43, "optB88-vdW": 2.13, "RPBE": 2.52}}, "rise_from_the_clean_face_eV": {"rev-vdW-DF2": 1.02, "r²SCAN+rVV10": 0.95, "optB88-vdW": 0.99, "RPBE": 1.55, "range": "0.60 eV, 53% of their mean size (0.07 eV without RPBE)", "signs": "agree"}, "in_rev-vdW-DF2": {"bonded": "Ru to 4 Ru; C to 1 Ru", "bonded_on_the_clean_face": "Ru to 3 Ru; C to 1 Ru", "bonds_to_the_slab_Å": {"Ru1–Ru(s)": [2.36, 2.37, 2.67, 3.13], "C2–Ru(s)": [2.07]}, "own_bonds_Å": {"Ru1–C2": 2.0, "C2–O3": 1.18}, "bader_charge_e": 0.1, "bader_charges_e": {"Ru1": 0.38, "C2": 0.75, "O3": -1.03}, "work_function_eV": {"the_layer_alone": 6.91, "with_it": 6.67}, "wavenumbers_cm-1": "109 112 118 191 221 324 431 451 1819", "to_the_nearest_spectators_Å": ["O3–O(l) 2.79", "Ru1–C(l) 2.90", "Ru1–C(l) 3.01"], "structure_Å": "Ru1 0.00 0.00 1.75; C2 -0.01 1.97 2.10; O3 -0.01 2.56 3.12; Ru(s) -0.01 -2.61 0.02; Ru(s) -1.47 -0.30 -0.08; Ru(s) 1.45 -0.30 -0.08; Ru(s) -0.01 2.05 0.03; O(l) -0.01 5.30 2.59; C(l) -0.01 -2.90 1.90; C(l) -2.92 0.70 1.47"}, "doubts": ["Some of these results are doubtful; see the notes after them."], "notes_on_the_results": {"doubts": ["In rev-vdW-DF2 3 of 5 starts of Ru(CO)* didn't stay as they were. The lowest of those bonded to a spectator, or changed or pushed off one, 0.23 eV below the given state, which may be short-lived."]}, "run_times": ["a search for a fragment's layers with the learned potential PET-MAD (104 atoms): 2,716 s on 16 vCPUs (AMD EPYC).", "anneals by molecular dynamics, and relaxations with a learned potential, and not DFT (84 atoms): 67 s on one shared H100.", "relaxations with a learned potential, and not DFT, 2 runs (84 to 87 atoms): 2 s each on one shared H100.", "rev-vdW-DF2 relaxation of a slab in our DFT code, 9 runs (84 to 87 atoms): 60 to 397 s each on 16 vCPUs (AMD EPYC, Intel Xeon).", "rev-vdW-DF2 single point on a slab in our DFT code, with a search for lower electronic states, 3 runs (84 to 87 atoms): 22 to 450 s each on 16 vCPUs (AMD EPYC).", "a search for a fragment's poses with the learned potential PET-MAD (67 atoms): 202 s on 16 vCPUs (AMD EPYC).", "a search for a fragment's poses among spectators with the learned potential PET-MAD (87 atoms): 433 s on 16 vCPUs (AMD EPYC).", "r²SCAN+rVV10 single point on a slab in our DFT code, with a search for lower electronic states, 2 runs (84 to 87 atoms): 137 to 397 s each on 16 vCPUs (AMD EPYC, Intel Xeon).", "optB88-vdW single point on a slab in our DFT code, with a search for lower electronic states, 2 runs (84 to 87 atoms): 42 to 66 s each on 16 vCPUs (AMD EPYC).", "RPBE single point on a slab in our DFT code, with a search for lower electronic states, 2 runs (84 to 87 atoms): 32 to 47 s each on 16 vCPUs (AMD EPYC).", "rev-vdW-DF2 force constants of an adsorbate by finite differences in our DFT code (87 atoms): 252 s on 16 vCPUs (AMD EPYC)."]}